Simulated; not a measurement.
{"formula": "Ag3VSe3S", "space_group": "R3m", "property": "point defect", "of": {"defect": "S on Se's site"}, "method": {"name": "DD-RSH-CAM supercell at one k-point, with the atoms held where r²SCAN+rVV10 left them after a search in PBEsol, and corrected for its size", "program": "VASP 6.6.1, with our DFT code for the band gap and the permittivities, and pydefect 0.10.1 for the correction"}, "notes": ["Charges from +2 to −2 were calculated, in a supercell of 48 atoms whose images lie 10.3 Å apart. There, at one mean-value k-point, away from Γ, VASP relaxed 15 defect structures with PBEsol, and then, with r²SCAN+rVV10, the best at each charge that the defect held. A relaxation stops, often at its first step in the second functional, once it is predicted to gain under 4 meV more in the first or 8 meV in the second, and that gain is counted. One that runs out of steps may have up to 50 meV left. The size correction (after Kumagai and Oba) uses a static permittivity of 6.5 to 6.9 by axis.", "VASP then ran DD-RSH-CAM on one of the defect's structures and on the perfect cell, with the atoms held. Those are the states that were stable in r²SCAN or might become so, and the hybrid hasn't tested any other charge. The valence-band top is the perfect cell's highest level, moved by r²SCAN's step from its k-point to the true top, and the gap of 2.3 eV is DD-RSH-CAM's by our DFT code. DD-RSH-CAM's share of exact exchange falls from 100% at short range to 16% at long range, which is the inverse of the crystal's electronic permittivity, and is half way between at 0.4 Å. Where a band edge is made of d levels whose shell isn't full, DD-RSH-CAM's gap can be far too wide: by 1 to 3 eV in the monoxides from MnO to NiO (Liu et al., 2020, J. Phys.: Condens. Matter 32, 015502). In our tests it is 0.7 eV too wide in TiO₂, whose shell is empty, and in LiCoO₂, whose cobalt has no moment, it is 6.5 eV where HSE06 gives 4.2.", "An electron that might trap itself beside it wasn't sought. Only the nearest neighbours are listed, so longer bonds may be left out.", "The remaining notes are on the crystal's structure and ground state.", "r²SCAN+rVV10 puts Cu's and Ag's filled d levels too high, so such a compound's gap is typically 0.6 to 1.1 eV too narrow, and can close."], "caution": "Some of these results are doubtful; see the notes after them.", "structure": {"cell": {"a": 8.378, "c": 10.852}, "sites": [["Ag", "9b", 0.1674, 0.8326, 0], ["V", "3a", 0, 0, 0.1655], ["Se", "9b", 0.1562, 0.8438, 0.2374], ["S", "3a", 0, 0, 0.9614]], "relaxed_in": "r²SCAN+rVV10", "starting_structure": "a calculated one from the Open Quantum Materials Database"}, "values": {"host_band_gap_eV": 2.26, "stable_charges": [0], "transition_levels": []}, "ground_state": {"method": "r²SCAN+rVV10", "program": "our DFT code", "energy_above_hull_meV_per_atom": 92, "magnetic_order": "none"}, "notes_on_the_results": {"notes": ["The defect is neutral at every Fermi level, with no level found in the gap. No positive state was found to be stable in the gap. No negative state was found to be stable in the gap.", "Counting from the valence-band top, the study from r²SCAN+rVV10's energies, in HSE06's gap of 1.5 eV, has no level in the gap.", "At a charge of 0, it has 1 V at 2.25 Å and 3 Ag at 2.46 to 2.49 Å, where Se had 1 V at 2.40 Å and 3 Ag at 2.57 Å.", "At a charge of 0, DD-RSH-CAM leaves a force of 0.9 eV/Å, net of any in the perfect cell, on an atom, so that state might gain up to some tenths of an eV by relaxing."], "on_the_method": {"known_error": "This sort of defect wasn't checked systematically, but donors' levels deeper than 0.1 eV were 0.4 eV from measured ones on average, and anion vacancies' 0.2 eV."}}, "run_times": {"this_property": ["Our DFT code, r²SCAN DFPT permittivity and Born charges with their ground state (8 atoms, 108 k-points, further k-points of its own for the field's response): 18 s on 16 vCPUs (AMD EPYC).", "Our DFT code, RPA@r²SCAN dielectric matrix at one q-point with its ground state (8 atoms, 4 k-points, 917 empty bands, 150 eV screening cutoff): 10 s on 16 vCPUs (AMD EPYC).", "Our DFT code, DD-RSH-CAM single point (8 atoms, 80 k-points): 47 s on 16 vCPUs (AMD EPYC).", "Our DFT code, DD-RSH-CAM's screened stand-in single point with band energies (8 atoms, 80 k-points, bands at 3 k-points): 77 s on 16 vCPUs (AMD EPYC).", "Our DFT code, r²SCAN single point, 2 runs (8 atoms): 10 s (54 k-points) and 15 s (196 k-points) on 4 vCPUs (AMD EPYC).", "Our DFT code, r²SCAN single point with band energies, 3 runs (8 atoms, 108 k-points): from 9 s (bands at 8 k-points) to 44 s (bands at 26 k-points) on 4 vCPUs, summing to 85 s.", "Our DFT code, HSE06 single point with band energies (8 atoms, 80 k-points, bands at 3 k-points): 2.4 min on 16 vCPUs (Intel Xeon).", "Our DFT code, r²SCAN single point with band energies (8 atoms, 108 k-points, bands at 4 k-points): 11 s on 4 vCPUs (Intel Xeon).", "Our DFT code, r²SCAN DFPT Γ-point phonons, permittivity and Born charges with their ground state (8 atoms, 108 k-points, further k-points of its own for the field's response): 53 s on 16 vCPUs (Intel Xeon).", "pydefect, finite-size charge corrections, 13 runs: 1 to 3 s each on 4 vCPUs (AMD EPYC), summing to 26 s.", "Its runs, timed or not, include those on the perfect crystal, and the semilocal search for the defect's structures."]}}